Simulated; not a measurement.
{"step": "CH3CH2OH* → CH3CH2O* + H*", "covered_by": "C6H6*, 3 in the cell, or 1.7 a nm²", "abbreviations": {"C6H6": "benzene, C6H6"}, "face": "Mo(110)", "about": "Part of a network of reactions for the thermal atomic layer deposition of Mo on itself. The slab was cut from the crystal at rev-vdW-DF2's lattice (a = 3.149 Å), and is 6.7 Å thick, with its lowest 50% of atoms held. In rev-vdW-DF2's tests of this slab with Cl, CO and an adatom, a finer k-mesh than the energies' moved an energy of adsorption by up to 0.03 eV (1.5%), a wider cell (where the site was the same) by 0.02 eV (0.8%), and more held layers by 0.02 eV (0.9%), where the percentages are of those energies' mean size. ", "method": "Plane-wave PAW DFT in our DFT code. rev-vdW-DF2 made the structures and vibrations, from starts that learned potentials proposed, and r²SCAN+rVV10, optB88-vdW and RPBE are single points on those structures. optB88-vdW is close kin to rev-vdW-DF2, so their agreement shows little. RPBE has no dispersion, so it binds large fragments too weakly, to the slab and to each other. A star marks what is adsorbed. Energies are electronic, with no zero-point energy unless they say so. PET-MAD ran with D3 dispersion. The slab is Mo100, with its lowest 50 atoms held, in a cell of 1.75 nm² by 25 Å, with a dipole correction. Its k-mesh is 2×2 shifted for structures and 3×3 for energies, which are extrapolated from a Gaussian smearing of 0.2 eV. Each energy had a search for lower electronic states. rev-vdW-DF2's also tested for a magnet, and the other methods have spin only where it found one. In a bond or a structure the slab's atoms are marked (s) and the layer's (l), and z is from the slab's highest atom under the layer alone. Atoms count as bonded within 1.22 times the sum of their covalent radii plus 0.1 Å, and hollows of different stacking aren't told apart. Wavenumbers are with the slab held still, so by the reduced mass the stretch of a bond to one of its atoms is too low, by up to about half where that atom is much the lighter. The layer is held still too, so the stretch of a heavy atom's bond to one of its light atoms can be several times too low. The layer's copies are spectators, and whatever the equation names is added to them. Every structure has that same count, which stay whole on the slab but are arranged anew, and its energy is taken against the layer alone, as its own search arranged it, which needn't be the lowest way. What is added can squeeze the spectators into the rest of a small cell, which can cost more than on a wide face at this coverage. Only a metal atom that is added, bare or in a complex, may bond to spectators, and not if one of its ligands is their like. Any other bond to one counts as another species, and so as another step. Whether such a layer would form, or last at a process's temperature, isn't tested here. Each reactant and product is at its lowest found, in a cell of its own with the whole layer.", "the_layer_alone_in_rev-vdW-DF2": {"copies_by_their_bonds": {"C to 1 Mo (×3); C to 2 Mo (×2); C to 3 Mo": 3}}, "search": "The learned potential PET-MAD began 18 scans and 40 guesses with the bonds half made, tried tops in 64 further arrangements of the spectators, and refined the lowest. DFT tried 3 of its lowest paths, and a lower one may exist. Moves between sites, of the spectators too, are taken to be faster than the step.", "known_errors": ["Against 15 barriers of small molecules on Ru, Rh, Ir and NiAl, derived from measurements (three are those of functionals that match molecular beams, one of them RPBE), the mean absolute error was 0.41 eV (46% of the mean size) in rev-vdW-DF2, 0.50 (55%) in r²SCAN+rVV10, 0.35 (39%) in optB88-vdW and 0.16 (18%) in RPBE. On average rev-vdW-DF2 put the 7 from the gas 0.56 eV (77%) too low, the 5 splittings on the surface 0.29 eV (31%) too low and the 3 recombinations 0.28 eV (22%) too high. In rev-vdW-DF2, 29 differences between them of over 0.2 eV (0.87 on average) were 58% off, and 86% had the right sign. So rev-vdW-DF2 missed our pass mark (0.2 eV and 25%, with differences under 50% off and 85% right in sign). RPBE met it. Trends between faces are barely tested. No measured case had a halogen, a precursor or a large ligand, or was on Mo or a silicide.", "That check is of clean faces. Among spectators only two values were checked, water's binding among O on Ru and CO's barrier to burning among O on Rh (with 0.44 of a layer, against the measured 0.5), and the mean absolute error was 0.18 eV (20% of the mean size) in rev-vdW-DF2, 0.33 (37%) in r²SCAN+rVV10, 0.18 (21%) in optB88-vdW and 0.27 (30%) in RPBE. These are too few for a pass.", "A lower arrangement may exist. A fragment that is no step's reactant has seldom had such a start.", "Of 161 random states and tops on covered faces, a search twice as long from another seed found one lower by over 0.1 eV for 29 (18%), by 1.12 eV at most, and only a higher one for 25. It found one for 1 of the 2 that had none.", "In 14 random cases with no spin in the narrower cells, VASP's r²SCAN+rVV10 gave the saddles' heights over their two ends within 0.008 eV of this program's on average (1.0% of their mean size), and 0.04 eV at worst."], "outcome": "The top is a saddle that was converged on DFT's forces, with a negative curvature along its mode. DFT relaxations from its two sides gave the structures before and after it. Those could stop at 0.05 eV/Å, so either may be a shelf and no true minimum.", "top_above_the_reactants_eV": {"covered": {"rev-vdW-DF2": 0.12, "r²SCAN+rVV10": 0.12, "optB88-vdW": 0.14, "RPBE": 0.17, "range": "0.05 eV, 36% of their mean size (0.02 eV without RPBE)"}, "clean": {"rev-vdW-DF2": 0.24, "r²SCAN+rVV10": 0.26, "optB88-vdW": 0.26, "RPBE": 0.29}}, "top_above_the_free_molecule_eV": {"covered": {"rev-vdW-DF2": -0.63, "r²SCAN+rVV10": -0.75, "optB88-vdW": -0.67, "RPBE": 0.39, "range": "1.14 eV, 187% of their mean size (0.12 eV without RPBE)", "signs": "differ, but only by RPBE's"}, "clean": {"rev-vdW-DF2": -0.69, "r²SCAN+rVV10": -0.82, "optB88-vdW": -0.7, "RPBE": 0.15}}, "top_above_the_products_eV": {"covered": {"rev-vdW-DF2": 1.79, "r²SCAN+rVV10": 1.92, "optB88-vdW": 1.82, "RPBE": 1.55, "range": "0.37 eV, 21% of their mean size (0.13 eV without RPBE)"}, "clean": {"rev-vdW-DF2": 1.84, "r²SCAN+rVV10": 1.98, "optB88-vdW": 1.89, "RPBE": 1.69}}, "reaction_energy_eV": {"covered": {"rev-vdW-DF2": -1.68, "r²SCAN+rVV10": -1.8, "optB88-vdW": -1.68, "RPBE": -1.39, "range": "0.41 eV, 25% of their mean size (0.12 eV without RPBE)", "signs": "agree"}, "clean": {"rev-vdW-DF2": -1.61, "r²SCAN+rVV10": -1.72, "optB88-vdW": -1.63, "RPBE": -1.41}}, "rise_of_the_top_from_the_clean_face_eV": {"rev-vdW-DF2": 0.05, "r²SCAN+rVV10": 0.07, "optB88-vdW": 0.03, "RPBE": 0.24, "range": "0.21 eV, of values near zero (0.04 eV without RPBE)", "signs": "too near zero to tell"}, "rates": {"about": "By transition-state theory, at kT/h over the highest in free energy of the top and the two sides, with no tunnelling, diffusion or count of equivalent paths. Where two fragments meet, a constant is per site, and is to be multiplied by both coverages. The adsorbate's atoms vibrate harmonically on a rigid slab, with imaginary modes and those under 50 cm⁻¹ raised to that, which understates the entropy of what is loosely bound. They leave out the layer's own vibrations and the entropy of its arrangements.", "°C": [200, 300, 400], "forward": {"rev-vdW-DF2_zero_point_change_to_the_top_eV": -0.17, "rev-vdW-DF2_prefactor_over_the_top_at_300_°C_per_s": "6.7e+12", "log10_rate_constant_per_s": {"rev-vdW-DF2": [13.0, 13.1, 13.1], "r²SCAN+rVV10": [13.0, 13.1, 13.1], "optB88-vdW": [13.0, 13.0, 13.0], "RPBE": [12.8, 12.8, 12.9], "range": [0.2, 0.3, 0.2], "range_without_RPBE": [0.0, 0.1, 0.1]}}, "backward": {"rev-vdW-DF2_zero_point_change_to_the_top_eV": -0.05, "rev-vdW-DF2_prefactor_over_the_top_at_300_°C_per_s": "1.8e+13", "log10_rate_constant_per_s": {"rev-vdW-DF2": [-5.7, -2.3, 0.1], "r²SCAN+rVV10": [-7.0, -3.4, -0.8], "optB88-vdW": [-5.7, -2.3, 0.0], "RPBE": [-2.9, 0.0, 2.0], "range": [4.1, 3.4, 2.8], "range_without_RPBE": [1.3, 1.1, 0.9]}}, "from_the_gas": {"about": "Of an ideal gas that is trapped at every collision, and then either leaves or takes this step, on 15 sites a nm². It assumes a free way to where the path begins, which may be a ready hole in the layer, so the real chance may be orders of magnitude lower.", "collisions_per_site_and_s_at_10_Pa": [12000.0, 11000.0, 10000.0], "log10_chance_per_collision_if_the_way_in_is_free": {"rev-vdW-DF2": [0.0, 0.0, 0.0], "r²SCAN+rVV10": [0.0, 0.0, 0.0], "optB88-vdW": [0.0, 0.0, 0.0], "RPBE": [-6.8, -6.2, -5.7], "range": [6.8, 6.2, 5.7], "range_without_RPBE": [0.0, 0.0, 0.0]}}}, "in_rev-vdW-DF2": {"apart": {"CH3CH2OH*": "O to 2 Mo", "CH3CH2O*": "O to 3 Mo", "H*": "H to 3 Mo"}, "along_the_path": {"before": {"eV_against_the_top_on_the_structures_mesh": -0.12, "parting_O8–H9_Å": 1.0, "bonded": "O to 2 Mo"}, "top": {"eV_against_the_top_on_the_structures_mesh": 0.0, "parting_O8–H9_Å": 1.18, "bonded": "O to 2 Mo"}, "after": {"eV_against_the_top_on_the_structures_mesh": -1.66, "parting_O8–H9_Å": 2.83, "bonded": "O to 3 Mo; H to 3 Mo"}}, "at_the_top": {"bonds_to_the_slab_Å": {"O8–Mo(s)": [2.27, 2.33]}, "own_bonds_Å": {"C1–H2": 1.1, "C1–H3": 1.1, "C1–H4": 1.1, "C1–C5": 1.51, "C5–H6": 1.1, "C5–H7": 1.1, "C5–O8": 1.46, "O8–H9": 1.18}, "bader_charge_e": -0.38, "bader_charges_e": {"C1": 0.03, "H2": 0.0, "H3": -0.0, "H4": 0.01, "C5": 0.43, "H6": 0.01, "H7": 0.01, "O8": -1.1, "H9": 0.22}, "work_function_eV": {"the_layer_alone": 3.73, "with_it": 3.52}, "wavenumbers_cm-1": "1036i 48 68 104 150 198 248 311 442 723 778 833 980 1072 1108 1237 1298 1335 1352 1425 1428 1446 2920 2932 2965 3000 3012", "to_the_nearest_spectators_Å": ["H3–H(l) 2.56", "H2–H(l) 2.61", "H3–H(l) 3.29"], "structure_Å": "C1 0.00 0.00 3.81; H2 -0.20 -1.07 3.97; H3 -0.86 0.45 3.29; H4 0.10 0.48 4.80; C5 1.27 0.21 3.01; H6 1.47 1.28 2.84; H7 2.15 -0.25 3.49; O8 1.14 -0.41 1.69; H9 1.77 -1.36 1.44; Mo(s) -0.21 0.02 -0.08; Mo(s) 2.54 -0.05 -0.12; H(l) -3.12 0.23 2.12; H(l) -0.26 -3.22 2.48; H(l) -0.86 3.63 2.45"}}, "notes": ["Some of the clean face's values are from a cell of another width.", "In RPBE the reactant lies above the free molecule at this structure, so barriers and rates from that state mean little there."], "doubts": ["The barrier to getting through the layer from the gas has no estimate here, and may be what limits this step."], "run_times": ["a search for a fragment's layers with the learned potential PET-MAD (172 atoms): 2,164 s on 16 vCPUs (Intel Xeon).", "anneals by molecular dynamics, and relaxations with a learned potential, and not DFT (136 atoms): 90 s on one shared H100.", "relaxations with a learned potential, and not DFT (136 atoms): 2 s on one shared H100.", "rev-vdW-DF2 relaxation of a slab in our DFT code, 4 runs (136 atoms): 226 to 452 s each on 16 vCPUs (AMD EPYC).", "rev-vdW-DF2 single point on a slab in our DFT code, with a search for lower electronic states, 3 runs (136 to 145 atoms): 68 to 685 s each on 16 vCPUs (AMD EPYC).", "a search for a fragment's poses with the learned potential PET-MAD (109 atoms): 485 s on 16 vCPUs (AMD EPYC).", "a search for a step's saddles with the learned potential PET-MAD, 2 runs (109 to 145 atoms): 1,550 to 3,133 s each on 16 vCPUs (Intel Xeon).", "a search for a fragment's poses among spectators with the learned potential PET-MAD (145 atoms): 620 s on 16 vCPUs (AMD EPYC).", "rev-vdW-DF2 search for a saddle and its ends in our DFT code, with the learned potential PET-MAD choosing the steps (145 atoms): 3,129 s on 16 vCPUs (Intel Xeon).", "r²SCAN+rVV10 single point on a slab in our DFT code, with a search for lower electronic states, 2 runs (136 to 145 atoms): 278 to 811 s each on 16 vCPUs (AMD EPYC, Intel Xeon).", "optB88-vdW single point on a slab in our DFT code, with a search for lower electronic states, 2 runs (136 to 145 atoms): 112 to 137 s each on 16 vCPUs (AMD EPYC, Intel Xeon).", "RPBE single point on a slab in our DFT code, with a search for lower electronic states, 2 runs (136 to 145 atoms): 104 to 202 s each on 16 vCPUs (AMD EPYC, Intel Xeon).", "rev-vdW-DF2 force constants of an adsorbate by finite differences in our DFT code, 2 runs (145 atoms): 1,167 to 1,489 s each on 16 vCPUs (Intel Xeon)."]}